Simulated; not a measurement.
{"formula": "Sr5ZnIn2", "space_group": "Pbam", "property": "electric field gradients and quadrupole couplings", "method": {"name": "r²SCAN", "program": "dft", "known_error": "In our tests on 74 crystals, 83 quadrupole couplings of various elements lay typically 10% from the measured ones, and within 25% four times in five, though small ones can be far off."}, "notes": ["The gradients are for atoms at rest. Vzz is the tensor's principal value of largest size. A coupling is the size of eQVzz/h, for the isotope's tabulated quadrupole moment Q (Stone, IAEA, INDC(NDS)-0833, 2021). A site's number counts its element's sites in the structure's order.", "Spin–orbit coupling is left out, which can move the gradients at and beside In. In our tests it moved some heavy elements' by next to nothing, and Bi's in Bi₂Se₃ by over half."], "caution": "Some of these results are doubtful; see the notes after them.", "structure": {"cell": {"a": 7.375, "b": 13.797, "c": 5.717}, "sites": [["Sr", "2a", 0, 0, 0], ["Sr", "4g", 0.1384, 0.2826, 0], ["Sr", "4h", 0.1621, 0.6063, 0.5], ["Zn", "2c", 0, 0.5, 0], ["In", "4h", 0.1356, 0.8697, 0.5]], "relaxed_in": "r²SCAN", "starting_structure": "a calculated one from the Alexandria database"}, "values": {"sites": {"Sr1": {"Vzz_1e21_V_per_m2": 5.0, "asymmetry": 0.88, "isotope": "87Sr", "quadrupole_coupling_size_MHz": 36.9, "highest_NQR_line_MHz": 5.75}, "Sr2": {"Vzz_1e21_V_per_m2": 3.22, "asymmetry": 0.27, "isotope": "87Sr", "quadrupole_coupling_size_MHz": 23.8, "highest_NQR_line_MHz": 3.94}, "Sr3": {"Vzz_1e21_V_per_m2": -1.62, "asymmetry": 0.67, "isotope": "87Sr", "quadrupole_coupling_size_MHz": 11.9, "highest_NQR_line_MHz": 1.92}, "Zn": {"Vzz_1e21_V_per_m2": -6.5, "asymmetry": 0.57, "isotope": "67Zn", "quadrupole_coupling_size_MHz": 19.2, "highest_NQR_line_MHz": 5.45}, "In": {"Vzz_1e21_V_per_m2": -9.46, "asymmetry": 0.8, "Vzz_axis": "along c", "isotope": "115In", "quadrupole_coupling_size_MHz": 177, "highest_NQR_line_MHz": 27.9}}}, "ground_state": {"method": "r²SCAN", "program": "dft", "energy_above_hull_meV_per_atom": 48, "magnetic_order": "none"}, "notes_on_the_results": {"notes": ["By Löwdin's projections, In's p orbital along the axis of Vzz holds 0.95 electrons, and the two across it 0.78 each on average. These counts move charge from anions to cations, so they compare only between sites with like neighbours, and to about 0.03 electron. In our tests an imbalance of under 0.2 electron followed the gradient poorly.", "At Sr1, Sr2, Sr3 and Zn, a coarser mesh of k-points may change the gradient by up to a quarter, or by 0.04 × 10²¹ V/m² where it is small.", "Where the asymmetry is near 1, Vzz's sign and axis say little."]}, "run_times": {"this_property": ["r²SCAN single point with electric field gradients, 2 runs (16 atoms): 14 s (168 k-points) and 31 s (360 k-points) on 16 vCPUs (AMD EPYC).", "r²SCAN single point (16 atoms, 168 k-points): 19 s on 16 vCPUs (AMD EPYC).", "Together these used 17 vCPU-minutes."]}}